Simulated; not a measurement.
{"formula": "Hf3Zr3CuSb2", "space_group": "P-62m", "property": "plasma frequency and Fermi velocity", "method": {"name": "r²SCAN", "program": "The DFT code and BoltzTraP2 26.3.1", "known_error": "In our tests on 28 metals, its plasma frequencies missed the measured ones by 13% in the median and were mostly too high, most of all in the magnets Fe and FeSn, at 1.7 and 2.6 times the measured."}, "notes": ["BoltzTraP2 interpolated the bands from 120 irreducible k-points. The sums over the Fermi surface are at 300 K, without spin–orbit coupling. The plasma frequency is Drude's, unscreened. All electrons are taken to have one mean free path λ, which isn't calculated. Correlations that make electrons heavier are left out."], "structure": {"cell": {"a": 7.693, "c": 3.725}, "sites": [["Hf", "3f", 0.4009, 0, 0], ["Zr", "3g", 0.7568, 0, 0.5], ["Cu", "1a", 0, 0, 0], ["Sb", "2d", "1/3", "2/3", 0.5]], "relaxed_in": "r²SCAN", "starting_structure": "a calculated one from the Open Quantum Materials Database"}, "values": {"plasma_frequency_eV": 2.86, "rms_fermi_velocity_1e5_m_per_s": 2.81, "resistivity_times_mean_free_path_1e-16_ohm_m2": 17.8, "lowest_plasma_frequency_eV": 1.81, "highest_plasma_frequency_eV": 4.24, "resistivity_times_mean_free_path_along_best_axis_1e-16_ohm_m2": 8.28, "resistivity_times_mean_free_path_along_worst_axis_1e-16_ohm_m2": 41.6}, "ground_state": {"method": "r²SCAN", "program": "dft", "energy_above_hull_meV_per_atom": 96, "magnetic_order": "none"}, "notes_on_the_results": {"notes": ["The plasma frequency is 1.81 eV in the ab plane and 4.24 along c, with a root mean square of 2.86. On their own k-mesh, these sums have 0.84 states per eV and atom at the Fermi level.", "The resistivity times λ is 41.6 × 10⁻¹⁶ Ω m² in the ab plane and 8.28 along c, with a harmonic mean of 17.8.", "The remaining notes are on the crystal's structure and ground state.", "The crystal lies 96 meV per atom above another structure of this formula, one from OQMD in space group P-62m too but with its atoms arranged differently."]}, "run_times": {"this_property": ["r²SCAN single point with band energies (9 atoms, 275 k-points, bands at 49 k-points): 38 s on 4 vCPUs (Intel Xeon).", "r²SCAN single point with band energies, 2 runs (9 atoms, 275 k-points): 8 s (bands at 120 k-points) and 70 s (bands at 320 k-points) on 16 vCPUs.", "BoltzTraP2, band interpolation and Boltzmann transport, 2 runs (9 atoms, 7 bands): 3 s (120 irreducible k-points) and 4 s (49 irreducible k-points) on 4 vCPUs (Intel Xeon).", "Together these used 24 vCPU-minutes."]}}